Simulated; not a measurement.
{"formula": "Tb", "space_group": "P6_3/mmc", "property": "relaxed structure and ground state", "method": {"name": "HSEsol", "program": "our DFT code", "in_general": "The crystal is relaxed with density functional theory in our DFT code, a plane-wave PAW code, using HSEsol, a hybrid of PBEsol with a quarter of exact exchange at short range, with spin. DFT starts from a learned potential's guess (PET-MAD or PET-OMat) where that lies near the starting structure, and from the starting structure too where the guess goes far. A few collinear magnetic orders are tried wherever a moment survives, and the relaxation keeps the starting symmetry unless such an order lowers it. All this is at 0 K, for perfectly ordered crystals, without zero-point energy, spin–orbit coupling, a Hubbard U or long-range dispersion forces. Here r²SCAN relaxes each crystal first and searches its magnetic orders. HSEsol then relaxes it again on a coarser k-mesh, and its energy is corrected to the usual mesh by the change that r²SCAN shows between the two. In HSE06, where we tested it, that leaves an error of about 2 meV per atom in an insulator, and up to 20 in a metal. Where both functionals give a crystal no moments and a gap of over 0.15 eV, and r²SCAN shows that the coarser mesh displaces its structure, that is corrected in the same way.", "caveats": ["Holding 4f in the core can leave false steps in formation energy against La and Lu, which keep it in the valence. We haven't measured them in HSEsol. A frozen 4f shell overstates the lanthanides' contraction. In our r²SCAN tests against measured cells, insulators' volumes were typically 2% too large with Pr or Nd and 1 to 2% too small with Dy to Tm, against 0.5% too large with Y, La or Lu.", "In a magnetic alloy or element, HSEsol has several states of the d orbitals, and one of lower symmetry may lie below this one. In our tests in HSE06 one did in four of eight such metals, by 0.04 to 0.21 eV per atom.", "HSEsol keeps HSE06's screening length, which HSE06's authors chose partly by its agreement with 13 solids' measured band gaps.", "Our PAW files hold the 4f electrons of Tb in the core, as those of a trivalent ion, so its 4f moments and levels are left out unless a method treats that shell by name."]}, "notes": ["Tb is calculated as trivalent, with its 4f electrons held in the core, so their moment and levels are left out. Its PAW file is pslibrary's, regenerated by Quantum ESPRESSO 7.5's atomic code with an added f projector that was set by agreement with VASP.", "Holding 4f in the core can leave false steps in formation energy against La and Lu, which keep it in the valence. We haven't measured them in HSEsol. A frozen 4f shell overstates the lanthanides' contraction. In our r²SCAN tests against measured cells, insulators' volumes were typically 2% too large with Pr or Nd and 1 to 2% too small with Dy to Tm, against 0.5% too large with Y, La or Lu.", "In a magnetic alloy or element, HSEsol has several states of the d orbitals, and one of lower symmetry may lie below this one. In our tests in HSE06 one did in four of eight such metals, by 0.04 to 0.21 eV per atom.", "HSEsol began from r²SCAN's result, and ran on a coarser k-mesh. Its energy is corrected to the usual mesh by the change that r²SCAN shows between the two, which in a metal leaves it uncertain by 5 to 20 meV per atom."], "structure": {"cell": {"a": 3.599, "c": 5.735}, "sites": [["Tb", "2c", "1/3", "2/3", 0.25]], "relaxed_in": "HSEsol", "starting_structure": "a measured one from the Crystallography Open Database", "before_relaxation": {"space_group": "P6_3/mmc", "cell": {"a": 3.601, "c": 5.694}, "sites": [["Tb", "2c", "1/3", "2/3", 0.25]]}}, "values": {"volume_Å3_per_atom": 32.18, "density_g_per_cm3": 8.2, "formation_energy_eV_per_atom": 0.0, "band_gap_eV": 0.0, "magnetic_order_without_4f_moments": "ferromagnetic", "net_spin_moment_without_4f_moments_μB_per_formula_unit": 0.63, "largest_atomic_spin_moment_without_4f_moments_μB": 0.36}, "measured": ["Measured at an unlisted temperature: a = 3.601 Å and c = 5.694 Å (Spedding et al., Acta Crystallographica, 1956; COD 9010992). The relaxed volume is 0.6% larger."], "notes_on_the_results": {"notes": ["Relaxed Tb: space group P6_3/mmc, 2 atoms in the primitive cell, 32.18 Å³ per atom, 8.20 g/cm³", "Neighbours: Tb has 12 Tb (6 at 3.54 and 6 at 3.60 Å) [anticuboctahedron].", "Formation energy: 0.000 eV per atom, from hcp Tb (space group P6_3/mmc, with weak ferromagnetic 5d moments in HSEsol).", "Magnetism: ferromagnetic, with a net moment of 0.63 μB per formula unit (μ₀M = 0.229 T). The moments within atomic spheres, whose radii are about 0.4 of each atom's shortest bond and so grow with it, are Tb 0.36 μB. Tb's 4f moment is left out, since its 4f electrons are held in the core. This order is the lowest that a search in r²SCAN found from seven collinear starts. In r²SCAN itself, the best order with opposed spins lies 17.8 meV per Tb above parallel spins.", "r²SCAN had relaxed the crystal to 32.90 Å³ per atom.", "Band gap (HSEsol): none, so it is a metal."]}, "run_times": {"this_calculation": ["Our DFT code, r²SCAN single point, 15 runs: from 2 s (2 atoms, 1,152 k-points, light settings) to 2.4 min (4 atoms, 576 k-points, spin-polarised, light settings) on 4 vCPUs, summing to 10 min.", "Our DFT code, r²SCAN relaxation, 6 runs (2 atoms): from 9 s (1,764 k-points, 5 steps) to 41 s (1,764 k-points, spin-polarised, 4 steps) on 4 vCPUs (AMD EPYC), summing to 2.1 min.", "Our DFT code, r²SCAN relaxation, 2 runs (2 atoms, 3,888 k-points, spin-polarised): 17 s (3 steps) and 21 s (2 steps) on 16 vCPUs (AMD EPYC).", "Our DFT code, HSEsol single point, 2 runs (2 atoms, 847 k-points): 83 s and 5.3 min (spin-polarised) on 16 vCPUs (Intel Xeon).", "Our DFT code, HSEsol relaxation (2 atoms, 847 k-points, spin-polarised, 3 steps): 5.6 min on 16 vCPUs (AMD EPYC).", "Together these used 4.3 vCPU-hours."]}}